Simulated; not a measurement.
{"step": "W((CH3)3CN)(N(CH3)2)2* → W((CH3)3CN)(N(CH3)2)* + N(CH3)2*", "face": "tetragonal WSi₂(112)", "about": "Part of a network of reactions for the thermal atomic layer deposition of WSi2 on itself. The slab was cut from the crystal at rev-vdW-DF2's lattice (a = 3.226, c = 7.858 Å), and is 8.4 Å thick, with its lowest 57% of atoms held and Si outermost. In rev-vdW-DF2 it had the lowest surface energy of 19 endings of 9 low-index faces that aren't polar, each in its smallest cell, at chemical potentials midway between those of the film's equilibria with its two neighbouring solids. In rev-vdW-DF2's tests of this slab with Cl, CO and an adatom, a finer k-mesh than the energies' moved an energy of adsorption by up to 0.005 eV (0.3%), a wider cell (where the site was the same) by 0.04 eV (2.4%), and more held layers by 0.09 eV (5.5%), where the percentages are of those energies' mean size. Its outer atoms shift off their symmetric places, in patterns that lie within 0.02 eV a cell of one another. The film is taken to be this form of the crystal, though it may grow in another, or be amorphous.", "method": "Plane-wave PAW DFT in our DFT code. rev-vdW-DF2 made the structures and vibrations, from starts that learned potentials proposed, and r²SCAN+rVV10, optB88-vdW and RPBE are single points on those structures. optB88-vdW is close kin to rev-vdW-DF2, so their agreement shows little, and RPBE has no dispersion, so it binds large fragments too weakly. A star marks what is adsorbed. Each fragment is alone in its cell on a clean face, where a film that grows is crowded and rough. Energies are electronic, with no zero-point energy unless they say so. The slab is W32Si80, with its lowest 64 atoms held, in a cell of 1.66 nm² by 27.5 Å, with a dipole correction. Its k-mesh is 2×2 shifted for structures and 3×3 shifted for energies, which are extrapolated from a Gaussian smearing of 0.2 eV. Each energy had a search for lower electronic states. rev-vdW-DF2's also tested for a magnet, and the other methods have spin only where it found one. Wavenumbers are with the slab held still, so by the reduced mass the stretch of a bond to one of its atoms is too low, by up to about half where that atom is much the lighter. Reactants and products are each at their lowest found, and apart, from runs that aren't among those timed here. Atoms count as bonded within 1.22 times the sum of their covalent radii plus 0.1 Å, and hollows of different stacking aren't told apart.", "search": "The learned potential PET-MAD began 18 scans and 40 guesses with the bonds half made, and refined the lowest, which it also tried at 24 other places. Another learned potential climbed from 32 copies of the lowest tops. DFT tried 2 of the lowest paths, and a lower one may exist. Moves between sites and conformers are taken to be faster than the step. One calculator jumped between all these structures, which is the likely cause of any warning on its trajectory's energy.", "known_errors": ["Against 15 barriers of small molecules on Ru, Rh, Ir and NiAl, derived from measurements (three are those of functionals that match molecular beams, one of them RPBE), the mean absolute error was 0.41 eV (46% of the mean size) in rev-vdW-DF2, 0.50 (55%) in r²SCAN+rVV10, 0.35 (39%) in optB88-vdW and 0.16 (18%) in RPBE. On average rev-vdW-DF2 put the 7 from the gas 0.56 eV (77%) too low, the 5 splittings on the surface 0.29 eV (31%) too low and the 3 recombinations 0.28 eV (22%) too high. In rev-vdW-DF2, 29 differences between them of over 0.2 eV (0.87 on average) were 58% off, and 86% had the right sign. So rev-vdW-DF2 missed our pass mark (0.2 eV and 25%, with differences under 50% off and 85% right in sign). RPBE met it. Trends between faces are barely tested. No measured case had a halogen, a precursor or a large ligand, or was on Mo or a silicide.", "In all 26 whole reactions that were checked against tabulated enthalpies (of metal halides, carbonyls and RuO₄), all four methods put the way from the gaseous precursor to the film too far uphill, by a mean 1.6 to 1.9 eV a molecule (47% to 57% of the mean size). Their spread doesn't show this error, and how it's shared among the steps is unknown.", "A random 162 steps were searched again on PET-MAD alone, about three times as hard and from another seed. In rev-vdW-DF2 its top was over 0.1 eV lower (about 14% of a typical barrier) in 24, and that much higher in 11. Only 10 of the lower ones were converged saddles that lead to the products, and those were at most 0.5 eV lower.", "As a test of the program alone, VASP made r²SCAN+rVV10 single points on the same structures for 1099 steps of smaller fragments without spin. Its barriers differed from our DFT code's by a mean 0.004 eV (0.6% of their mean size), and by at most 0.03."], "outcome": "The top is a saddle that was converged on DFT's forces, with a negative curvature along its mode. DFT relaxations from its two sides gave the structures before and after it. Those could stop at 0.05 eV/Å, so either may be a shelf and no true minimum.", "top_above_the_reactants_eV": {"rev-vdW-DF2": 0.15, "r²SCAN+rVV10": 0.19, "optB88-vdW": 0.13, "RPBE": 0.06, "range": "0.13 eV, 98% of their mean size (0.06 eV without RPBE)"}, "reaction_energy_eV": {"rev-vdW-DF2": -0.59, "r²SCAN+rVV10": -0.58, "optB88-vdW": -0.61, "RPBE": -1.07, "range": "0.49 eV, 69% of their mean size (0.03 eV without RPBE)", "signs": "agree"}, "rates": {"about": "By transition-state theory, at kT/h over the highest in free energy of the top and the two sides, with no tunnelling, diffusion or count of equivalent paths. Where two fragments meet, a constant is per site, and is to be multiplied by both coverages. The adsorbate's atoms vibrate harmonically on a rigid slab, with imaginary modes and those under 50 cm⁻¹ raised to that, which understates the entropy of what is loosely bound.", "°C": [200, 300, 400], "forward": {"rev-vdW-DF2_zero_point_change_to_the_top_eV": -0.04, "rev-vdW-DF2_prefactor_over_the_top_at_300_°C_per_s": "8.3e+12", "log10_rate_constant_per_s": {"rev-vdW-DF2": [11.7, 12.0, 12.2], "r²SCAN+rVV10": [11.3, 11.6, 11.8], "optB88-vdW": [11.9, 12.1, 12.3], "RPBE": [12.7, 12.8, 12.8], "range": [1.4, 1.2, 1.0], "range_without_RPBE": [0.6, 0.5, 0.5]}}, "backward": {"rev-vdW-DF2_zero_point_change_to_the_top_eV": 0.01, "rev-vdW-DF2_prefactor_over_the_top_at_300_°C_per_s": "1.6e+11", "log10_rate_constant_per_s": {"rev-vdW-DF2": [3.2, 4.6, 5.5], "r²SCAN+rVV10": [2.9, 4.3, 5.3], "optB88-vdW": [3.2, 4.6, 5.6], "RPBE": [-0.9, 1.2, 2.7], "range": [4.1, 3.4, 2.9], "range_without_RPBE": [0.3, 0.3, 0.3]}}}, "in_rev-vdW-DF2": {"apart": {"W((CH3)3CN)(N(CH3)2)2*": "W to 5 Si and 2 W; N to 1 Si (×2)", "W((CH3)3CN)(N(CH3)2)*": "W to 5 Si and 2 W; N to 1 Si", "N(CH3)2*": "N to 1 Si"}, "along_the_path": {"before": {"eV_against_the_top_on_the_structures_mesh": -0.14, "parting_W1–N20_Å": 2.36, "bonded": "W to 5 Si and 2 W; N to 1 Si (×2)"}, "top": {"eV_against_the_top_on_the_structures_mesh": 0.0, "parting_W1–N20_Å": 2.93, "bonded": "W to 5 Si and 2 W; N to 1 Si (×2)"}, "after": {"eV_against_the_top_on_the_structures_mesh": -0.09, "parting_W1–N20_Å": 3.48, "bonded": "W to 5 Si and 2 W; N to 1 Si (×2)"}}, "at_the_top": {"bonds_to_the_slab_Å": {"W1–Si(s)": [2.47, 2.73, 2.75, 2.81, 2.84], "W1–W(s)": [3.13, 3.3], "N20–Si(s)": [1.78], "N29–Si(s)": [1.83]}, "own_bonds_Å": {"C2–C6": 1.54, "C6–C7": 1.54, "C6–C11": 1.54, "W1–N15": 1.78, "C6–N15": 1.44, "C16–N20": 1.46, "N20–C21": 1.46, "W1–N29": 2.3, "C25–N29": 1.48, "N29–C30": 1.48}, "bader_charge_e": -0.88, "bader_charges_e": {"W1": 1.09, "C2": 0.03, "C6": 0.4, "C7": 0.02, "C11": 0.02, "N15": -1.06, "C16": 0.33, "N20": -1.37, "C21": 0.33, "C25": 0.3, "N29": -1.36, "C30": 0.29}, "work_function_eV": {"clean": 4.64, "with_it": 3.67}, "d_band_centre_of_the_bonded_atoms_when_clean_eV": -0.3, "largest_move_of_a_slab_atom_Å": 0.24, "wavenumbers_cm-1": "24i 58 62 63 87 96 109 118 126 138 156 167 183 197 207 217 246 257 261 268 275 275 283 298 302 316 318 354 366 441 501 514 525 541 548 786 890 892 893 922 928 1005 1006 1008 1034 1068 1073 1106 1111 1118 1132 1144 1181 1185 1205 1212 1228 1333 1335 1366 1376 1381 1401 1402 1406 1414 1419 1422 1425 1427 1429 1430 1437 1438 1443 1448 1450 1458 2868 2870 2908 2912 2929 2933 2936 2945 2948 2976 2991 2994 3000 3003 3011 3012 3019 3025 3029 3031 3039", "structure_Å": "W1 0.00 0.00 0.89; C2 0.42 0.91 4.79; H3 0.78 1.43 5.69; H4 -0.67 1.02 4.74; H5 0.65 -0.16 4.90; C6 1.09 1.49 3.54; C7 2.61 1.30 3.62; H8 2.89 0.24 3.68; H9 3.01 1.81 4.51; H10 3.10 1.73 2.73; C11 0.79 3.00 3.43; H12 1.28 3.42 2.54; H13 -0.28 3.20 3.37; H14 1.19 3.51 4.32; N15 0.57 0.81 2.37; C16 -3.46 -0.31 2.59; H17 -3.09 -0.44 3.62; H18 -4.53 -0.03 2.63; H19 -3.40 -1.28 2.06; N20 -2.66 0.69 1.89; C21 -2.68 1.98 2.58; H22 -3.71 2.40 2.58; H23 -2.02 2.69 2.05; H24 -2.35 1.87 3.62; C25 -0.57 -2.71 2.54; H26 -0.77 -2.09 3.43; H27 -0.26 -3.72 2.86; H28 -1.49 -2.80 1.94; N29 0.50 -2.08 1.74; C30 1.76 -2.12 2.52; H31 2.56 -1.62 1.96; H32 2.05 -3.17 2.71; H33 1.61 -1.61 3.48; Si(s) -0.23 -0.07 -1.83; W(s) -1.03 2.35 -1.19; W(s) 2.19 -0.84 -1.19; Si(s) 1.37 1.57 -0.44; Si(s) -1.79 -1.66 -0.50; Si(s) -2.53 0.74 0.12; Si(s) 0.77 -2.58 0.00"}}, "notes": ["Whatever has over nine atoms other than H is in a wider cell than the rest. Each energy is taken against its own cell's clean slab."], "run_times": ["a search for a fragment's poses with the learned potential PET-MAD (145 atoms): 1,285 s on 16 vCPUs (AMD EPYC).", "a search for a step's saddles with the learned potential PET-MAD (145 atoms): 1,417 s on 16 vCPUs (Intel Xeon).", "rev-vdW-DF2 search for a saddle and its ends in our DFT code, with the learned potential PET-MAD choosing the steps (145 atoms): 2,483 s on 16 vCPUs (Intel Xeon).", "rev-vdW-DF2 relaxation of a slab in our DFT code (112 atoms): 51 s on 16 vCPUs (AMD EPYC).", "rev-vdW-DF2 single point on a slab in our DFT code, with a search for lower electronic states, 3 runs (112 to 145 atoms): 35 to 418 s each on 16 vCPUs (AMD EPYC, Intel Xeon).", "r²SCAN+rVV10 single point on a slab in our DFT code, with a search for lower electronic states, 2 runs (112 to 145 atoms): 165 to 415 s each on 16 vCPUs (AMD EPYC, Intel Xeon).", "optB88-vdW single point on a slab in our DFT code, with a search for lower electronic states, 2 runs (112 to 145 atoms): 91 to 110 s each on 16 vCPUs (AMD EPYC).", "RPBE single point on a slab in our DFT code, with a search for lower electronic states, 2 runs (112 to 145 atoms): 62 to 89 s each on 16 vCPUs (AMD EPYC, Intel Xeon).", "searches for saddles and their ends with a learned potential, and not DFT (145 atoms): 34 s on one shared H100.", "rev-vdW-DF2 force constants of an adsorbate by finite differences in our DFT code, 6 runs (145 atoms): 771 to 2,558 s each on 16 vCPUs (AMD EPYC, Intel Xeon)."]}